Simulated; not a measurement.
{"material": "amorphous Al₀.₅Hf₀.₅O₁.₀₇N₀.₄₆ on 4H-SiC", "family": "amorphous insulators on GaN and silicon carbide", "design": {"channel": "4H-SiC", "host": "Hf", "guest": "Al", "share": 0.5, "nitrogen": 0.3}, "what": "one periodic stack of amorphous Al₀.₅Hf₀.₅O₁.₀₇N₀.₄₆ and 4H-SiC(0001), with two interfaces", "formula": "Al21Hf21C120H24N23O51Si120", "method": "Quenched from the melt with the learned potential PET-MAD, and partly relaxed in r²SCAN with the channel's inner planes held. The barriers use this stack's line-up, HSE06 edges for the channel, and dielectric-dependent PBE0 edges for the vibrating glass. The channel is two mirrored halves, whose backs are capped with hydrogen and face each other across a gap.", "check_against_measurements": {"summary": "Barriers for holes were compared with 18 photoemission values from three groups, mostly of simple oxides on GaN. A change of insulator within one group's values was 0.63 eV off, against 1.03 eV for predicting no change, but among the metal oxides alone it was hardly better than predicting no change. Barriers for electrons failed the same check (1.6 eV off, no better than no change), and oxynitrides, the interface's own dipole and the other properties are unchecked.", "properties": {"barrier for holes": {"bar": "missed, with an error in a change of 0.63 eV, where 0.5 was allowed and predicting no change gives 1.03", "least_change_taken_as_resolved": "0.65 eV"}}, "failed": {"barrier for electrons": "an error in a change of 1.63 eV, against a bar of 0.50 and 1.60 for predicting no change"}}, "known_limit": "Against 12 measured cases on GaN and SiC, ten of this method's conduction edges were within about 0.8 eV, as often high as low. MgO's was about 3 eV too low, and that of an oxide of Al and Ti 1.5 eV too high. So a change in the barrier for electrons between insulators was no better than predicting none.", "caveats": ["By our own rule, a cell is partly crystallised if its cations' strongest Bragg peak is over half a perfect crystal's. Glassy ones have 0.15 to 0.4 of it, and some lie between.", "The hybrid's gaps of these glasses can miss those of real films by about 2 eV either way. Silica's is 9.9 eV against a measured 8.9 (Afanas'ev and Stesmans, 2000), and MgO's barriers on GaN are 2.3 eV for holes and 0.1 for electrons, against a measured 1.2 and 2.8 (Supardan and colleagues, 2019)."], "against_photoemission": "This very pair wasn't compared. In the check's Al₂Hf₂O₇ on 4H-SiC, the insulator's conduction edge over the channel's valence edge is 0.24 eV below one group's measured value, and the barrier for holes is 1.01 eV above one group's measured value. Nitrogen moves the valence edge, and this design may miss by another amount.", "quench_ps": 13.8, "partly_crystallised": false, "strongest_bragg_peak_of_the_cations": 0.295, "barriers_ev": {"electrons": 0.381, "holes": 1.255}, "r2scan_gap_at_one_k_point_ev": 2.806, "largest_force_left_ev_angstrom": 0.113, "structure_from_learned_potential": {"lattice_angstrom": [[9.228, 5.328, 0.0], [-9.228, 5.328, 0.0], [0.0, 0.0, 43.305]], "sites_fractional": [["Si", 0.0011, 0.5018, 0.6328], ["Si", 0.1672, 0.8337, 0.6334], ["Si", 0.9944, 0.9962, 0.6316], ["Si", 0.1626, 0.3335, 0.6312], ["Si", 0.332, 0.6696, 0.6339], ["Si", 0.3294, 0.1681, 0.631], ["Si", 0.5003, 0.5034, 0.6349], ["Si", 0.6666, 0.836, 0.633], ["Si", 0.499, 0.0027, 0.6319], ["Si", 0.6645, 0.337, 0.6328], ["Si", 0.831, 0.6669, 0.6339], ["Si", 0.8317, 0.1681, 0.6332], ["C", 0.1671, 0.6684, 0.6184], ["C", 0.3323, 0.0024, 0.6183], ["C", 0.1628, 0.166, 0.6179], ["C", 0.3327, 0.5017, 0.6198], ["C", 0.4983, 0.8352, 0.6185], ["C", 0.4971, 0.3361, 0.6187], ["C", 0.6648, 0.667, 0.6187], ["C", 0.8316, 0.0009, 0.6178], ["C", 0.665, 0.1694, 0.6185], ["C", 0.8327, 0.5014, 0.6192], ["C", 0.9991, 0.832, 0.6188], ["C", 0.9984, 0.3341, 0.6174], ["Si", 0.1669, 0.6669, 0.5748], ["Si", 0.3332, 0.0002, 0.5745], ["Si", 0.1657, 0.1664, 0.5742], ["Si", 0.3336, 0.5008, 0.5752], ["Si", 0.4996, 0.8336, 0.5748], ["Si", 0.4997, 0.3344, 0.5747], ["Si", 0.6662, 0.6665, 0.5751], ["Si", 0.8329, 1.0, 0.5746], ["Si", 0.6665, 0.1672, 0.5747], ["Si", 0.8332, 0.5003, 0.5751], ["Si", 0.9995, 0.8325, 0.5749], ["Si", 0.9996, 0.3333, 0.5744], ["C", 0.1667, 0.5, 0.5603], ["C", 0.3333, 0.8333, 0.5603], ["C", 0.1667, 1.0, 0.5603], ["C", 0.3333, 0.3333, 0.5603], ["C", 0.5, 0.6667, 0.5603], ["C", 0.5, 0.1667, 0.5603], ["C", 0.6667, 0.5, 0.5603], ["C", 0.8333, 0.8333, 0.5603], ["C", 0.6667, 1.0, 0.5603], ["C", 0.8333, 0.3333, 0.5603], ["C", 0.0, 0.6667, 0.5603], ["C", 0.0, 0.1667, 0.5603], ["Si", 0.1667, 0.5, 0.5165], ["Si", 0.3333, 0.8333, 0.5165], ["Si", 0.1667, 1.0, 0.5165], ["Si", 0.3333, 0.3333, 0.5165], ["Si", 0.5, 0.6667, 0.5165], ["Si", 0.5, 0.1667, 0.5165], ["Si", 0.6667, 0.5, 0.5165], ["Si", 0.8333, 0.8333, 0.5165], ["Si", 0.6667, 1.0, 0.5165], ["Si", 0.8333, 0.3333, 0.5165], ["Si", 0.0, 0.6667, 0.5165], ["Si", 0.0, 0.1667, 0.5165], ["C", 0.1667, 0.6667, 0.502], ["C", 0.3333, 0.0, 0.502], ["C", 0.1667, 0.1667, 0.502], ["C", 0.3333, 0.5, 0.502], ["C", 0.5, 0.8333, 0.502], ["C", 0.5, 0.3333, 0.502], ["C", 0.6667, 0.6667, 0.502], ["C", 0.8333, 0.0, 0.502], ["C", 0.6667, 0.1667, 0.502], ["C", 0.8333, 0.5, 0.502], ["C", 0.0, 0.8333, 0.502], ["C", 0.0, 0.3333, 0.502], ["Si", 0.1667, 0.6667, 0.4584], ["Si", 0.3333, 0.0, 0.4584], ["Si", 0.1667, 0.1667, 0.4584], ["Si", 0.3333, 0.5, 0.4584], ["Si", 0.5, 0.8333, 0.4584], ["Si", 0.5, 0.3333, 0.4584], ["Si", 0.6667, 0.6667, 0.4584], ["Si", 0.8333, 0.0, 0.4584], ["Si", 0.6667, 0.1667, 0.4584], ["Si", 0.8333, 0.5, 0.4584], ["Si", 0.0, 0.8333, 0.4584], ["Si", 0.0, 0.3333, 0.4584], ["C", 1.0, 0.5, 0.444], ["C", 0.1667, 0.8333, 0.444], ["C", 0.0, 0.0, 0.444], ["C", 0.1667, 0.3333, 0.444], ["C", 0.3333, 0.6667, 0.444], ["C", 0.3333, 0.1667, 0.444], ["C", 0.5, 0.5, 0.444], ["C", 0.6667, 0.8333, 0.444], ["C", 0.5, 1.0, 0.444], ["C", 0.6667, 0.3333, 0.444], ["C", 0.8333, 0.6667, 0.444], ["C", 0.8333, 0.1667, 0.444], ["Si", 1.0, 0.5, 0.4002], ["Si", 0.1667, 0.8333, 0.4002], ["Si", 0.0, 0.0, 0.4002], ["Si", 0.1667, 0.3333, 0.4002], ["Si", 0.3333, 0.6667, 0.4002], ["Si", 0.3333, 0.1667, 0.4002], ["Si", 0.5, 0.5, 0.4002], ["Si", 0.6667, 0.8333, 0.4002], ["Si", 0.5, 1.0, 0.4002], ["Si", 0.6667, 0.3333, 0.4002], ["Si", 0.8333, 0.6667, 0.4002], ["Si", 0.8333, 0.1667, 0.4002], ["C", 0.1667, 0.6667, 0.3857], ["C", 0.3333, 0.0, 0.3857], ["C", 0.1667, 0.1667, 0.3857], ["C", 0.3333, 0.5, 0.3857], ["C", 0.5, 0.8333, 0.3857], ["C", 0.5, 0.3333, 0.3857], ["C", 0.6667, 0.6667, 0.3857], ["C", 0.8333, 0.0, 0.3857], ["C", 0.6667, 0.1667, 0.3857], ["C", 0.8333, 0.5, 0.3857], ["C", 0.0, 0.8333, 0.3857], ["C", 0.0, 0.3333, 0.3857], ["H", 0.1667, 0.6667, 0.361], ["H", 0.3333, 0.0, 0.361], ["H", 0.1667, 0.1667, 0.361], ["H", 0.3333, 0.5, 0.361], ["H", 0.5, 0.8333, 0.361], ["H", 0.5, 0.3333, 0.361], ["H", 0.6667, 0.6667, 0.361], ["H", 0.8333, 0.0, 0.361], ["H", 0.6667, 0.1667, 0.361], ["H", 0.8333, 0.5, 0.361], ["H", 0.0, 0.8333, 0.361], ["H", 0.0, 0.3333, 0.361], ["Si", 0.9998, 0.5045, 0.9994], ["Si", 0.1737, 0.8368, 0.0002], ["Si", 0.007, 0.0025, 0.9993], ["Si", 0.1669, 0.3332, 0.9992], ["Si", 0.3359, 0.6691, 0.9987], ["Si", 0.339, 0.17, 0.9997], ["Si", 0.5009, 0.5018, 0.0013], ["Si", 0.6701, 0.8386, 0.9983], ["Si", 0.5026, 0.0003, 0.0004], ["Si", 0.67, 0.3354, 0.0015], ["Si", 0.834, 0.6684, 0.0006], ["Si", 0.8374, 0.1664, 0.9995], ["C", 0.1688, 0.6681, 0.0139], ["C", 0.3371, 0.0028, 0.0149], ["C", 0.1706, 0.1692, 0.0143], ["C", 0.3327, 0.5008, 0.0142], ["C", 0.5015, 0.8337, 0.0146], ["C", 0.5027, 0.3361, 0.015], ["C", 0.6678, 0.6701, 0.0141], ["C", 0.8389, 0.0015, 0.0138], ["C", 0.6707, 0.1669, 0.0144], ["C", 0.8355, 0.5027, 0.015], ["C", 0.0044, 0.8351, 0.0138], ["C", 0.0009, 0.3361, 0.0132], ["Si", 0.1673, 0.6671, 0.0579], ["Si", 0.3339, 0.0003, 0.0582], ["Si", 0.1673, 0.1672, 0.0579], ["Si", 0.333, 0.5002, 0.058], ["Si", 0.5001, 0.8331, 0.0579], ["Si", 0.5001, 0.3337, 0.0584], ["Si", 0.6666, 0.6676, 0.0579], ["Si", 0.8341, 0.0001, 0.0577], ["Si", 0.6675, 0.1662, 0.0581], ["Si", 0.8339, 0.5005, 0.0584], ["Si", 0.001, 0.834, 0.0579], ["Si", 1.0, 0.3337, 0.0577], ["C", 0.1667, 0.5, 0.0726], ["C", 0.3333, 0.8333, 0.0726], ["C", 0.1667, 1.0, 0.0726], ["C", 0.3333, 0.3333, 0.0726], ["C", 0.5, 0.6667, 0.0726], ["C", 0.5, 0.1667, 0.0726], ["C", 0.6667, 0.5, 0.0726], ["C", 0.8333, 0.8333, 0.0726], ["C", 0.6667, 1.0, 0.0726], ["C", 0.8333, 0.3333, 0.0726], ["C", 0.0, 0.6667, 0.0726], ["C", 0.0, 0.1667, 0.0726], ["Si", 0.1667, 0.5, 0.1163], ["Si", 0.3333, 0.8333, 0.1163], ["Si", 0.1667, 1.0, 0.1163], ["Si", 0.3333, 0.3333, 0.1163], ["Si", 0.5, 0.6667, 0.1163], ["Si", 0.5, 0.1667, 0.1163], ["Si", 0.6667, 0.5, 0.1163], ["Si", 0.8333, 0.8333, 0.1163], ["Si", 0.6667, 1.0, 0.1163], ["Si", 0.8333, 0.3333, 0.1163], ["Si", 0.0, 0.6667, 0.1163], ["Si", 0.0, 0.1667, 0.1163], ["C", 0.1667, 0.6667, 0.1308], ["C", 0.3333, 0.0, 0.1308], ["C", 0.1667, 0.1667, 0.1308], ["C", 0.3333, 0.5, 0.1308], ["C", 0.5, 0.8333, 0.1308], ["C", 0.5, 0.3333, 0.1308], ["C", 0.6667, 0.6667, 0.1308], ["C", 0.8333, 0.0, 0.1308], ["C", 0.6667, 0.1667, 0.1308], ["C", 0.8333, 0.5, 0.1308], ["C", 0.0, 0.8333, 0.1308], ["C", 0.0, 0.3333, 0.1308], ["Si", 0.1667, 0.6667, 0.1744], ["Si", 0.3333, 0.0, 0.1744], ["Si", 0.1667, 0.1667, 0.1744], ["Si", 0.3333, 0.5, 0.1744], ["Si", 0.5, 0.8333, 0.1744], ["Si", 0.5, 0.3333, 0.1744], ["Si", 0.6667, 0.6667, 0.1744], ["Si", 0.8333, 0.0, 0.1744], ["Si", 0.6667, 0.1667, 0.1744], ["Si", 0.8333, 0.5, 0.1744], ["Si", 0.0, 0.8333, 0.1744], ["Si", 0.0, 0.3333, 0.1744], ["C", 1.0, 0.5, 0.1888], ["C", 0.1667, 0.8333, 0.1888], ["C", 0.0, 0.0, 0.1888], ["C", 0.1667, 0.3333, 0.1888], ["C", 0.3333, 0.6667, 0.1888], ["C", 0.3333, 0.1667, 0.1888], ["C", 0.5, 0.5, 0.1888], ["C", 0.6667, 0.8333, 0.1888], ["C", 0.5, 1.0, 0.1888], ["C", 0.6667, 0.3333, 0.1888], ["C", 0.8333, 0.6667, 0.1888], ["C", 0.8333, 0.1667, 0.1888], ["Si", 1.0, 0.5, 0.2326], ["Si", 0.1667, 0.8333, 0.2326], ["Si", 0.0, 0.0, 0.2326], ["Si", 0.1667, 0.3333, 0.2326], ["Si", 0.3333, 0.6667, 0.2326], ["Si", 0.3333, 0.1667, 0.2326], ["Si", 0.5, 0.5, 0.2326], ["Si", 0.6667, 0.8333, 0.2326], ["Si", 0.5, 1.0, 0.2326], ["Si", 0.6667, 0.3333, 0.2326], ["Si", 0.8333, 0.6667, 0.2326], ["Si", 0.8333, 0.1667, 0.2326], ["C", 0.1667, 0.6667, 0.2471], ["C", 0.3333, 0.0, 0.2471], ["C", 0.1667, 0.1667, 0.2471], ["C", 0.3333, 0.5, 0.2471], ["C", 0.5, 0.8333, 0.2471], ["C", 0.5, 0.3333, 0.2471], ["C", 0.6667, 0.6667, 0.2471], ["C", 0.8333, 0.0, 0.2471], ["C", 0.6667, 0.1667, 0.2471], ["C", 0.8333, 0.5, 0.2471], ["C", 0.0, 0.8333, 0.2471], ["C", 0.0, 0.3333, 0.2471], ["H", 0.1667, 0.6667, 0.2718], ["H", 0.3333, 0.0, 0.2718], ["H", 0.1667, 0.1667, 0.2718], ["H", 0.3333, 0.5, 0.2718], ["H", 0.5, 0.8333, 0.2718], ["H", 0.5, 0.3333, 0.2718], ["H", 0.6667, 0.6667, 0.2718], ["H", 0.8333, 0.0, 0.2718], ["H", 0.6667, 0.1667, 0.2718], ["H", 0.8333, 0.5, 0.2718], ["H", 0.0, 0.8333, 0.2718], ["H", 0.0, 0.3333, 0.2718], ["O", 0.4142, 0.796, 0.9036], ["O", 0.8141, 0.9866, 0.7263], ["O", 0.4705, 0.1498, 0.8542], ["Hf", 0.1453, 0.6667, 0.8605], ["Al", 0.1629, 0.3832, 0.8721], ["Hf", 0.4606, 0.6604, 0.8751], ["N", 0.1312, 0.4628, 0.7869], ["N", 0.9894, 0.8779, 0.7343], ["Al", 0.0655, 0.825, 0.7656], ["O", 0.0137, 0.4937, 0.6699], ["N", 0.5821, 0.8686, 0.8525], ["N", 0.9684, 0.1519, 0.7817], ["Al", 0.5017, 0.6844, 0.6927], ["Al", 0.5639, 0.4913, 0.813], ["N", 0.7717, 0.1501, 0.8411], ["N", 0.3384, 0.6724, 0.9579], ["O", 0.4971, 0.0119, 0.6711], ["Hf", 0.5071, 0.7115, 0.7564], ["O", 0.4529, 0.5516, 0.7943], ["N", 0.347, 0.1702, 0.9601], ["O", 0.1704, 0.0439, 0.8525], ["O", 0.055, 0.8558, 0.9153], ["O", 0.5037, 0.5163, 0.6739], ["N", 0.6647, 0.8456, 0.9588], ["Al", 0.1492, 0.1552, 0.6859], ["O", 0.9958, 0.363, 0.7267], ["O", 0.826, 0.6819, 0.8922], ["Al", 0.6425, 0.9756, 0.8151], ["Al", 0.7715, 0.9973, 0.8654], ["Al", 0.9705, 0.0334, 0.7485], ["O", 0.6407, 0.3395, 0.6705], ["O", 0.0015, 0.9979, 0.6701], ["N", 0.2642, 0.5638, 0.8499], ["Hf", 0.0032, 0.149, 0.928], ["N", 0.1587, 0.3287, 0.9589], ["O", 0.8377, 0.1496, 0.9606], ["Al", 0.9943, 0.3362, 0.6861], ["Hf", 0.2966, 0.8233, 0.7065], ["Al", 0.1907, 0.0066, 0.938], ["N", 0.2528, 0.2382, 0.7798], ["O", 0.6674, 0.3308, 0.9642], ["O", 0.8259, 0.671, 0.6715], ["Hf", 0.8194, 0.3041, 0.88], ["Hf", 0.9327, 0.6398, 0.9281], ["Al", 0.3453, 0.847, 0.9384], ["N", 0.7151, 0.4178, 0.8454], ["N", 0.0027, 0.3183, 0.8996], ["N", 0.3466, 0.0057, 0.9092], ["O", 0.5777, 0.6378, 0.9084], ["O", 0.5293, 0.3156, 0.7967], ["N", 0.3468, 0.7427, 0.7883], ["O", 0.7592, 0.4856, 0.727], ["O", 0.2507, 0.9666, 0.7843], ["Hf", 0.8324, 0.8138, 0.703], ["Hf", 0.4823, 0.9807, 0.8758], ["O", 0.9986, 0.7318, 0.8476], ["O", 0.8695, 0.9879, 0.8972], ["Hf", 0.8117, 0.3534, 0.7433], ["N", 0.6651, 0.8396, 0.6722], ["N", 0.6653, 0.1123, 0.9055], ["O", 0.9774, 0.475, 0.8425], ["O", 0.6519, 0.1746, 0.7246], ["Hf", 0.9815, 0.8846, 0.8755], ["Hf", 0.6508, 0.4934, 0.8824], ["O", 0.1454, 0.3129, 0.6703], ["Al", 0.1572, 0.6364, 0.7733], ["Hf", 0.3835, 0.1757, 0.765], ["Hf", 0.4922, 0.1785, 0.6968], ["Al", 0.6111, 0.4954, 0.7101], ["O", 0.3147, 0.1687, 0.6704], ["O", 0.0098, 0.6554, 0.789], ["O", 0.8632, 0.9262, 0.8408], ["O", 0.3319, 0.5328, 0.7355], ["Hf", 0.337, 0.3385, 0.9324], ["Hf", 0.9515, 0.2936, 0.8101], ["Hf", 0.1091, 0.1107, 0.8124], ["O", 0.0017, 0.5191, 0.9609], ["O", 0.304, 0.8582, 0.8445], ["O", 0.7863, 0.4364, 0.9087], ["Al", 0.8797, 0.5742, 0.8232], ["N", 0.6286, 0.6657, 0.7243], ["N", 0.5059, 0.0014, 0.9602], ["O", 0.0305, 0.0121, 0.9611], ["O", 0.1515, 0.7278, 0.7399], ["O", 0.192, 0.8478, 0.9614], ["O", 0.3438, 0.6772, 0.6722], ["O", 0.3482, 0.0232, 0.7253], ["O", 0.7491, 0.635, 0.8076], ["Al", 0.671, 0.0091, 0.943], ["O", 0.7919, 0.3252, 0.7893], ["O", 0.8359, 0.6659, 0.9632], ["N", 0.2982, 0.4739, 0.9038], ["O", 0.097, 0.2622, 0.8398], ["O", 0.1121, 0.1764, 0.7236], ["Al", 0.5218, 0.6752, 0.9442], ["O", 0.4913, 0.5072, 0.9627], ["Hf", 0.6789, 0.0088, 0.6999], ["Al", 0.3199, 0.1293, 0.8805], ["Al", 0.8057, 0.8212, 0.8059], ["O", 0.1106, 0.636, 0.9058], ["O", 0.6768, 0.8626, 0.7894], ["Al", 0.6142, 0.2425, 0.8227], ["Hf", 0.1737, 0.3528, 0.7529], ["O", 0.5347, 0.0537, 0.8028], ["O", 0.4725, 0.3167, 0.7261], ["O", 0.4786, 0.3085, 0.9029], ["O", 0.1854, 0.8358, 0.6706], ["O", 0.9852, 0.9075, 0.7922], ["N", 0.1818, 0.1527, 0.9083], ["Al", 0.3071, 0.5721, 0.8091], ["Al", 0.3516, 0.9018, 0.805], ["N", 0.8343, 0.1748, 0.6722], ["Hf", 0.5334, 0.1842, 0.9347], ["Hf", 0.1574, 0.4975, 0.9333], ["N", 0.4864, 0.8293, 0.7213], ["O", 0.5223, 0.5254, 0.8513]]}, "structure_after_r2scan": {"lattice_angstrom": [[9.228, 5.328, 0.0], [-9.228, 5.328, 0.0], [0.0, 0.0, 43.305]], "sites_fractional": [["Si", 0.0004, 0.5002, 0.633], ["Si", 0.1663, 0.832, 0.6333], ["Si", 0.9938, 0.9947, 0.6316], ["Si", 0.162, 0.3323, 0.6312], ["Si", 0.3311, 0.6676, 0.6337], ["Si", 0.3287, 0.1666, 0.631], ["Si", 0.4996, 0.5016, 0.6346], ["Si", 0.666, 0.8341, 0.6331], ["Si", 0.4979, 0.0007, 0.6319], ["Si", 0.6634, 0.3352, 0.6329], ["Si", 0.8306, 0.6654, 0.6337], ["Si", 0.8305, 0.1665, 0.6333], ["C", 0.166, 0.6667, 0.6184], ["C", 0.3314, 0.001, 0.6183], ["C", 0.1623, 0.1649, 0.6179], ["C", 0.332, 0.5, 0.6197], ["C", 0.4977, 0.8336, 0.6185], ["C", 0.4963, 0.3346, 0.6186], ["C", 0.6644, 0.6656, 0.6186], ["C", 0.8311, 0.9997, 0.6179], ["C", 0.664, 0.1678, 0.6185], ["C", 0.8321, 0.4998, 0.6192], ["C", 0.9986, 0.8309, 0.6187], ["C", 0.9977, 0.3329, 0.6175], ["Si", 0.1667, 0.6666, 0.5749], ["Si", 0.3331, 0.0, 0.5746], ["Si", 0.1656, 0.1662, 0.5742], ["Si", 0.3334, 0.5004, 0.5752], ["Si", 0.4996, 0.8333, 0.5749], ["Si", 0.4995, 0.3341, 0.5748], ["Si", 0.6661, 0.6662, 0.5751], ["Si", 0.8327, 0.9997, 0.5747], ["Si", 0.6664, 0.1669, 0.5748], ["Si", 0.8332, 0.4999, 0.5752], ["Si", 0.9995, 0.8323, 0.5749], ["Si", 0.9994, 0.3331, 0.5744], ["C", 0.1667, 0.5, 0.5603], ["C", 0.3333, 0.8333, 0.5603], ["C", 0.1667, 1.0, 0.5603], ["C", 0.3333, 0.3333, 0.5603], ["C", 0.5, 0.6667, 0.5603], ["C", 0.5, 0.1667, 0.5603], ["C", 0.6667, 0.5, 0.5603], ["C", 0.8333, 0.8333, 0.5603], ["C", 0.6667, 1.0, 0.5603], ["C", 0.8333, 0.3333, 0.5603], ["C", 0.0, 0.6667, 0.5603], ["C", 0.0, 0.1667, 0.5603], ["Si", 0.1667, 0.5, 0.5165], ["Si", 0.3333, 0.8333, 0.5165], ["Si", 0.1667, 1.0, 0.5165], ["Si", 0.3333, 0.3333, 0.5165], ["Si", 0.5, 0.6667, 0.5165], ["Si", 0.5, 0.1667, 0.5165], ["Si", 0.6667, 0.5, 0.5165], ["Si", 0.8333, 0.8333, 0.5165], ["Si", 0.6667, 1.0, 0.5165], ["Si", 0.8333, 0.3333, 0.5165], ["Si", 0.0, 0.6667, 0.5165], ["Si", 0.0, 0.1667, 0.5165], ["C", 0.1667, 0.6667, 0.502], ["C", 0.3333, 0.0, 0.502], ["C", 0.1667, 0.1667, 0.502], ["C", 0.3333, 0.5, 0.502], ["C", 0.5, 0.8333, 0.502], ["C", 0.5, 0.3333, 0.502], ["C", 0.6667, 0.6667, 0.502], ["C", 0.8333, 0.0, 0.502], ["C", 0.6667, 0.1667, 0.502], ["C", 0.8333, 0.5, 0.502], ["C", 0.0, 0.8333, 0.502], ["C", 0.0, 0.3333, 0.502], ["Si", 0.1667, 0.6667, 0.4584], ["Si", 0.3333, 0.0, 0.4584], ["Si", 0.1667, 0.1667, 0.4584], ["Si", 0.3333, 0.5, 0.4584], ["Si", 0.5, 0.8333, 0.4584], ["Si", 0.5, 0.3333, 0.4584], ["Si", 0.6667, 0.6667, 0.4584], ["Si", 0.8333, 0.0, 0.4584], ["Si", 0.6667, 0.1667, 0.4584], ["Si", 0.8333, 0.5, 0.4584], ["Si", 0.0, 0.8333, 0.4584], ["Si", 0.0, 0.3333, 0.4584], ["C", 1.0, 0.5, 0.444], ["C", 0.1667, 0.8333, 0.444], ["C", 0.0, 0.0, 0.444], ["C", 0.1667, 0.3333, 0.444], ["C", 0.3333, 0.6667, 0.444], ["C", 0.3333, 0.1667, 0.444], ["C", 0.5, 0.5, 0.444], ["C", 0.6667, 0.8333, 0.444], ["C", 0.5, 1.0, 0.444], ["C", 0.6667, 0.3333, 0.444], ["C", 0.8333, 0.6667, 0.444], ["C", 0.8333, 0.1667, 0.444], ["Si", 1.0, 0.5, 0.4002], ["Si", 0.1667, 0.8333, 0.4002], ["Si", 0.0, 0.0, 0.4002], ["Si", 0.1667, 0.3333, 0.4002], ["Si", 0.3333, 0.6667, 0.4002], ["Si", 0.3333, 0.1667, 0.4002], ["Si", 0.5, 0.5, 0.4002], ["Si", 0.6667, 0.8333, 0.4002], ["Si", 0.5, 1.0, 0.4002], ["Si", 0.6667, 0.3333, 0.4002], ["Si", 0.8333, 0.6667, 0.4002], ["Si", 0.8333, 0.1667, 0.4002], ["C", 0.1667, 0.6667, 0.3857], ["C", 0.3333, 0.0, 0.3857], ["C", 0.1667, 0.1667, 0.3857], ["C", 0.3333, 0.5, 0.3857], ["C", 0.5, 0.8333, 0.3857], ["C", 0.5, 0.3333, 0.3857], ["C", 0.6667, 0.6667, 0.3857], ["C", 0.8333, 0.0, 0.3857], ["C", 0.6667, 0.1667, 0.3857], ["C", 0.8333, 0.5, 0.3857], ["C", 0.0, 0.8333, 0.3857], ["C", 0.0, 0.3333, 0.3857], ["H", 0.1667, 0.6667, 0.361], ["H", 0.3333, 0.0, 0.361], ["H", 0.1667, 0.1667, 0.361], ["H", 0.3333, 0.5, 0.361], ["H", 0.5, 0.8333, 0.361], ["H", 0.5, 0.3333, 0.361], ["H", 0.6667, 0.6667, 0.361], ["H", 0.8333, 0.0, 0.361], ["H", 0.6667, 0.1667, 0.361], ["H", 0.8333, 0.5, 0.361], ["H", 0.0, 0.8333, 0.361], ["H", 0.0, 0.3333, 0.361], ["Si", 0.9987, 0.5022, 0.9997], ["Si", 0.1726, 0.8348, 0.0005], ["Si", 0.0063, 0.0005, 0.9995], ["Si", 0.1662, 0.3309, 0.999], ["Si", 0.3346, 0.6667, 0.9991], ["Si", 0.3384, 0.1676, 0.9996], ["Si", 0.4999, 0.4995, 0.0016], ["Si", 0.6691, 0.836, 0.9983], ["Si", 0.5018, 0.9989, 0.0005], ["Si", 0.6688, 0.3336, 0.0018], ["Si", 0.8335, 0.6662, 0.0007], ["Si", 0.8364, 0.1645, 0.9997], ["C", 0.1678, 0.6663, 0.014], ["C", 0.3362, 0.0008, 0.015], ["C", 0.17, 0.1674, 0.0143], ["C", 0.3321, 0.4989, 0.0144], ["C", 0.5011, 0.8323, 0.0147], ["C", 0.502, 0.3345, 0.0151], ["C", 0.6675, 0.668, 0.0141], ["C", 0.838, 0.9997, 0.0138], ["C", 0.6702, 0.1657, 0.0146], ["C", 0.8346, 0.5007, 0.0151], ["C", 0.0034, 0.8332, 0.0139], ["C", 0.0003, 0.3343, 0.0132], ["Si", 0.1671, 0.6667, 0.0579], ["Si", 0.3337, 0.0001, 0.0582], ["Si", 0.1674, 0.167, 0.0578], ["Si", 0.3326, 0.4997, 0.058], ["Si", 0.4999, 0.8328, 0.0579], ["Si", 0.4998, 0.3333, 0.0584], ["Si", 0.6666, 0.6673, 0.0579], ["Si", 0.8339, 0.9996, 0.0577], ["Si", 0.6674, 0.166, 0.0581], ["Si", 0.8337, 0.5001, 0.0584], ["Si", 0.0008, 0.8336, 0.0579], ["Si", 0.9998, 0.3333, 0.0576], ["C", 0.1667, 0.5, 0.0726], ["C", 0.3333, 0.8333, 0.0726], ["C", 0.1667, 1.0, 0.0726], ["C", 0.3333, 0.3333, 0.0726], ["C", 0.5, 0.6667, 0.0726], ["C", 0.5, 0.1667, 0.0726], ["C", 0.6667, 0.5, 0.0726], ["C", 0.8333, 0.8333, 0.0726], ["C", 0.6667, 1.0, 0.0726], ["C", 0.8333, 0.3333, 0.0726], ["C", 0.0, 0.6667, 0.0726], ["C", 0.0, 0.1667, 0.0726], ["Si", 0.1667, 0.5, 0.1163], ["Si", 0.3333, 0.8333, 0.1163], ["Si", 0.1667, 1.0, 0.1163], ["Si", 0.3333, 0.3333, 0.1163], ["Si", 0.5, 0.6667, 0.1163], ["Si", 0.5, 0.1667, 0.1163], ["Si", 0.6667, 0.5, 0.1163], ["Si", 0.8333, 0.8333, 0.1163], ["Si", 0.6667, 1.0, 0.1163], ["Si", 0.8333, 0.3333, 0.1163], ["Si", 0.0, 0.6667, 0.1163], ["Si", 0.0, 0.1667, 0.1163], ["C", 0.1667, 0.6667, 0.1308], ["C", 0.3333, 0.0, 0.1308], ["C", 0.1667, 0.1667, 0.1308], ["C", 0.3333, 0.5, 0.1308], ["C", 0.5, 0.8333, 0.1308], ["C", 0.5, 0.3333, 0.1308], ["C", 0.6667, 0.6667, 0.1308], ["C", 0.8333, 0.0, 0.1308], ["C", 0.6667, 0.1667, 0.1308], ["C", 0.8333, 0.5, 0.1308], ["C", 0.0, 0.8333, 0.1308], ["C", 0.0, 0.3333, 0.1308], ["Si", 0.1667, 0.6667, 0.1744], ["Si", 0.3333, 0.0, 0.1744], ["Si", 0.1667, 0.1667, 0.1744], ["Si", 0.3333, 0.5, 0.1744], ["Si", 0.5, 0.8333, 0.1744], ["Si", 0.5, 0.3333, 0.1744], ["Si", 0.6667, 0.6667, 0.1744], ["Si", 0.8333, 0.0, 0.1744], ["Si", 0.6667, 0.1667, 0.1744], ["Si", 0.8333, 0.5, 0.1744], ["Si", 0.0, 0.8333, 0.1744], ["Si", 0.0, 0.3333, 0.1744], ["C", 1.0, 0.5, 0.1888], ["C", 0.1667, 0.8333, 0.1888], ["C", 0.0, 0.0, 0.1888], ["C", 0.1667, 0.3333, 0.1888], ["C", 0.3333, 0.6667, 0.1888], ["C", 0.3333, 0.1667, 0.1888], ["C", 0.5, 0.5, 0.1888], ["C", 0.6667, 0.8333, 0.1888], ["C", 0.5, 1.0, 0.1888], ["C", 0.6667, 0.3333, 0.1888], ["C", 0.8333, 0.6667, 0.1888], ["C", 0.8333, 0.1667, 0.1888], ["Si", 1.0, 0.5, 0.2326], ["Si", 0.1667, 0.8333, 0.2326], ["Si", 0.0, 0.0, 0.2326], ["Si", 0.1667, 0.3333, 0.2326], ["Si", 0.3333, 0.6667, 0.2326], ["Si", 0.3333, 0.1667, 0.2326], ["Si", 0.5, 0.5, 0.2326], ["Si", 0.6667, 0.8333, 0.2326], ["Si", 0.5, 1.0, 0.2326], ["Si", 0.6667, 0.3333, 0.2326], ["Si", 0.8333, 0.6667, 0.2326], ["Si", 0.8333, 0.1667, 0.2326], ["C", 0.1667, 0.6667, 0.2471], ["C", 0.3333, 0.0, 0.2471], ["C", 0.1667, 0.1667, 0.2471], ["C", 0.3333, 0.5, 0.2471], ["C", 0.5, 0.8333, 0.2471], ["C", 0.5, 0.3333, 0.2471], ["C", 0.6667, 0.6667, 0.2471], ["C", 0.8333, 0.0, 0.2471], ["C", 0.6667, 0.1667, 0.2471], ["C", 0.8333, 0.5, 0.2471], ["C", 0.0, 0.8333, 0.2471], ["C", 0.0, 0.3333, 0.2471], ["H", 0.1667, 0.6667, 0.2718], ["H", 0.3333, 0.0, 0.2718], ["H", 0.1667, 0.1667, 0.2718], ["H", 0.3333, 0.5, 0.2718], ["H", 0.5, 0.8333, 0.2718], ["H", 0.5, 0.3333, 0.2718], ["H", 0.6667, 0.6667, 0.2718], ["H", 0.8333, 0.0, 0.2718], ["H", 0.6667, 0.1667, 0.2718], ["H", 0.8333, 0.5, 0.2718], ["H", 0.0, 0.8333, 0.2718], ["H", 0.0, 0.3333, 0.2718], ["O", 0.4132, 0.7884, 0.9043], ["O", 0.8133, 0.9838, 0.726], ["O", 0.4682, 0.141, 0.8548], ["Hf", 0.1404, 0.657, 0.86], ["Al", 0.1581, 0.3747, 0.8718], ["Hf", 0.457, 0.651, 0.875], ["N", 0.1287, 0.4535, 0.7867], ["N", 0.9862, 0.8735, 0.7351], ["Al", 0.0615, 0.8167, 0.766], ["O", 0.0129, 0.4909, 0.6701], ["N", 0.5781, 0.8594, 0.8531], ["N", 0.9674, 0.1411, 0.7818], ["Al", 0.5001, 0.6796, 0.6925], ["Al", 0.5599, 0.4828, 0.8125], ["N", 0.7692, 0.1404, 0.8413], ["N", 0.3357, 0.6676, 0.9583], ["O", 0.4958, 0.0086, 0.671], ["Hf", 0.5046, 0.7063, 0.7562], ["O", 0.4487, 0.5414, 0.7939], ["N", 0.3475, 0.1669, 0.9599], ["O", 0.1675, 0.0339, 0.853], ["O", 0.0509, 0.8486, 0.9156], ["O", 0.5019, 0.5124, 0.6736], ["N", 0.6623, 0.8405, 0.9587], ["Al", 0.1483, 0.1532, 0.6854], ["O", 0.9929, 0.3556, 0.7269], ["O", 0.8211, 0.673, 0.8925], ["Al", 0.6406, 0.9667, 0.8156], ["Al", 0.768, 0.9881, 0.8659], ["Al", 0.9697, 0.0305, 0.7477], ["O", 0.6387, 0.335, 0.6705], ["O", 0.0007, 0.9959, 0.67], ["N", 0.2614, 0.5552, 0.8498], ["Hf", 0.0008, 0.1424, 0.9281], ["N", 0.1584, 0.3258, 0.9587], ["O", 0.8356, 0.1454, 0.9608], ["Al", 0.9926, 0.333, 0.6863], ["Hf", 0.2931, 0.8177, 0.7063], ["Al", 0.1891, 0.0014, 0.9382], ["N", 0.2504, 0.2263, 0.7796], ["O", 0.665, 0.3273, 0.9645], ["O", 0.8267, 0.6687, 0.6713], ["Hf", 0.8155, 0.2944, 0.8799], ["Hf", 0.9287, 0.632, 0.9281], ["Al", 0.3454, 0.8452, 0.9386], ["N", 0.7141, 0.4078, 0.8458], ["N", 0.9991, 0.3106, 0.8994], ["N", 0.344, 0.997, 0.9095], ["O", 0.569, 0.6223, 0.9088], ["O", 0.5265, 0.3068, 0.7972], ["N", 0.3436, 0.7335, 0.7883], ["O", 0.7564, 0.4802, 0.7272], ["O", 0.2489, 0.9583, 0.7842], ["Hf", 0.8314, 0.8082, 0.7029], ["Hf", 0.4783, 0.971, 0.8759], ["O", 0.9926, 0.7206, 0.848], ["O", 0.8667, 0.9801, 0.8977], ["Hf", 0.8104, 0.3489, 0.7433], ["N", 0.6643, 0.8361, 0.6724], ["N", 0.6638, 0.1033, 0.9055], ["O", 0.9759, 0.4667, 0.8418], ["O", 0.6497, 0.1704, 0.7249], ["Hf", 0.977, 0.8752, 0.8757], ["Hf", 0.6477, 0.4847, 0.8822], ["O", 0.1434, 0.3103, 0.6702], ["Al", 0.1541, 0.6272, 0.7729], ["Hf", 0.3833, 0.1667, 0.765], ["Hf", 0.4904, 0.1739, 0.6967], ["Al", 0.6077, 0.4889, 0.7102], ["O", 0.3134, 0.1665, 0.6704], ["O", 0.007, 0.6454, 0.789], ["O", 0.857, 0.9145, 0.8413], ["O", 0.3307, 0.5267, 0.7353], ["Hf", 0.3375, 0.3366, 0.9322], ["Hf", 0.9503, 0.2833, 0.8098], ["Hf", 0.1062, 0.0983, 0.8122], ["O", 0.9997, 0.5143, 0.961], ["O", 0.3001, 0.8484, 0.8444], ["O", 0.7767, 0.4232, 0.9092], ["Al", 0.8766, 0.5634, 0.823], ["N", 0.6272, 0.6603, 0.7242], ["N", 0.5061, 0.9993, 0.9604], ["O", 0.0291, 0.0081, 0.9614], ["O", 0.1492, 0.7215, 0.7399], ["O", 0.1915, 0.8447, 0.9616], ["O", 0.3427, 0.6734, 0.672], ["O", 0.3464, 0.0171, 0.725], ["O", 0.7454, 0.6235, 0.8075], ["Al", 0.6696, 0.0043, 0.943], ["O", 0.7894, 0.3152, 0.789], ["O", 0.8354, 0.6613, 0.9632], ["N", 0.2922, 0.4663, 0.9037], ["O", 0.0944, 0.2523, 0.8397], ["O", 0.1115, 0.1722, 0.7232], ["Al", 0.518, 0.6706, 0.9441], ["O", 0.4878, 0.5028, 0.9631], ["Hf", 0.6775, 0.005, 0.6999], ["Al", 0.3158, 0.12, 0.8811], ["Al", 0.8028, 0.8104, 0.8062], ["O", 0.1047, 0.6274, 0.9052], ["O", 0.6741, 0.8534, 0.7899], ["Al", 0.6109, 0.2334, 0.8231], ["Hf", 0.1765, 0.346, 0.7532], ["O", 0.532, 0.0443, 0.8034], ["O", 0.4696, 0.3108, 0.7264], ["O", 0.4749, 0.3002, 0.9025], ["O", 0.183, 0.8332, 0.6705], ["O", 0.9838, 0.893, 0.7941], ["N", 0.1798, 0.1458, 0.9089], ["Al", 0.3046, 0.5635, 0.8088], ["Al", 0.3485, 0.8927, 0.8049], ["N", 0.8315, 0.1723, 0.6724], ["Hf", 0.5362, 0.1833, 0.9347], ["Hf", 0.1561, 0.4946, 0.9334], ["N", 0.4839, 0.8246, 0.7213], ["O", 0.5215, 0.5186, 0.851]]}, "definitions": "The barrier for holes is the channel's valence edge less the insulator's, and that for electrons is the insulator's conduction edge less the channel's. By our own rule, the glass's valence edge passes over one filled level for every 20 anions, which in oxides usually puts it 0.2 to 0.7 eV under the highest, and with nitrogen can put it further. Its conduction edge passes over up to as many empty levels that are spread over fewer than ten atoms.", "run_times": ["r²SCAN and HSE06 on the channel's crystal (8 atoms): 8 s on 16 vCPUs (Intel Xeon).", "melt, quench and vibrations of the glass with PET-MAD, 6 runs (111 atoms): 2,237 to 5,123 s each on 4 vCPUs (AMD EPYC).", "r²SCAN relaxation of the glass in the DFT code, 6 runs (111 atoms): 168 to 415 s each on 16 vCPUs (AMD EPYC, Intel Xeon).", "levels of the glass in the DFT code, once with HSE06 and twice with dielectric-dependent PBE0, 6 runs (111 atoms): 306 to 1,129 s each on 16 vCPUs (AMD EPYC, Intel Xeon).", "melt and quench of the insulator on the channel with PET-MAD, 10 runs (284 atoms): 829 to 1,702 s each on 16 vCPUs (AMD EPYC, Intel Xeon).", "r²SCAN relaxation of the stack in the DFT code, 10 runs (380 atoms): 217 to 517 s each on 16 vCPUs (Intel Xeon)."]}